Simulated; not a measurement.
{"formula": "Mg14ZnAl", "space_group": "P4/mmm", "property": "optical response and colour of a metal", "method": {"name": "r²SCAN", "program": "dft", "known_error": "In our tests on 21 metals, its reflectance near 633 nm missed the measured one by 4 percentage points in the median, but by 19 to 28 in copper, TiN and AuAl₂, and in an earlier test by 38 in VN."}, "notes": ["The spectrum is that of independent particles, without local fields or spin–orbit coupling. The free electrons' damping isn't calculated, but taken as 0.1 eV. The transitions between bands are smeared by 0.1 eV, and their lifetimes, which would smooth peaks and dips, are left out.", "A reflectance is a flat surface's at normal incidence, and the colour is that of its mirror reflection in daylight. They and ε are means over polarisations. The film is free-standing and has that mean ε, and the sunlight is AM1.5G. The sphere is far smaller than the wavelength, and a value for a range is a mean over photon energy.", "The lowest plasmon is taken as the first energy at which ε₁ rises through zero with an ε₂ under 2, or under 5 if that zero is sharp. The strongest peak of energy loss can lie far higher. Over 8 eV ε₁ often grazes zero, so the plasmon can be many eV wide, and another zero could have counted. Its energy hasn't been tested against measurement."], "values": {"unscreened_plasma_energy_of_free_electrons_eV": 7.18, "least_unscreened_plasma_energy_over_polarisations_eV": 7.08, "polarisation_of_plasmon_and_onset": "none, as they are those of the mean ε", "lowest_plasmon_eV": 11.28, "interband_onset_eV": null, "reflectance_percent": {"450 nm": 90, "550 nm": 91, "633 nm": 90, "650 nm": 90}, "permittivity_at_633_nm": {"ε1": -33, "ε2": 11}, "interband_ε2": {"0.5 eV": 123, "0.75 eV": 87, "1 eV": 52, "1.25 eV": 43, "1.5 eV": 21, "2 eV": 9.1, "3 eV": 2.7, "5 eV": 0.55}, "plasmonic_quality_−ε1/ε2_at_633_nm": 3.1, "colour_CIELAB": {"L*": 96, "a*": 0, "b*": 0, "C*": 0}, "sunlight_absorbed_by_an_opaque_piece_percent": 10, "daylight_through_a_10_nm_film_percent": 22, "width_of_hyperbolic_range_eV": 0.0, "absorption_of_a_small_sphere_in_water_um2_per_um3": {"400 to 700 nm": 4.6, "700 to 1350 nm": 1.1}, "mean_interband_ε2_from_800_to_2500_nm": 62}, "structure": {"cell": {"a": 6.254, "c": 8.782}, "sites": [["Mg", "1a", 0, 0, 0], ["Mg", "1c", 0.5, 0.5, 0], ["Mg", "2e", 0, 0.5, 0.5], ["Mg", "2f", 0, 0.5, 0], ["Mg", "8r", 0.2485, 0.2485, 0.2622], ["Zn", "1b", 0, 0, 0.5], ["Al", "1d", 0.5, 0.5, 0.5]], "relaxed_in": "r²SCAN", "starting_structure": "a guess, made by putting other elements into a known structure and scaling its cell"}, "ground_state": {"method": "r²SCAN", "program": "dft", "energy_above_hull_meV_per_atom": 33, "magnetic_order": "none"}, "notes_on_the_results": {"notes": ["The free electrons' plasma energy is 7.18 eV (7.1 across c and 7.4 along c). With the transitions between bands, the lowest plasmon lies at 11.28 eV, where the mean ε₁ rises through zero and ε₂, with the free electrons' part, is 0.08.", "The mean ε₂ of the transitions between bands is already over 1 at 0.3 eV, the lowest energy that is looked at, so no onset is given. But it falls under 1 higher up. Counting only energies below 5 eV, it stays there longest from 4.08 eV, and that stretch lasts up to 19 eV, as far as is looked. A clear window, in which it stays under 1 just above the plasmon, is looked for only where the plasmon lies under 5 eV.", "The absorption of a small sphere of it in water has no strong, clear peak between 0.5 and 5 eV, but rises to 338 μm² per μm³ by 5 eV. The sphere's plasmon needs ε₁ near −3.5 and a small ε₂."]}, "run_times": {"this_property": ["r²SCAN single point with independent-particle optics (16 atoms, 245 k-points, 178 bands, k·p interpolation between the k-points): 4.0 min on 4 vCPUs (Intel Xeon)."]}}